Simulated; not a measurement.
{"step": "CH3O* → HCHO* + H*", "face": "RuAl(110)", "about": "Part of a network of reactions for the thermal atomic layer deposition of RuAl on itself. The slab was cut from the crystal at rev-vdW-DF2's lattice (a = 2.993 Å), and is 6.3 Å thick, with its lowest 50% of atoms held and Al and Ru outermost. In rev-vdW-DF2 its surface energy is 42% above that of the lowest face that was tried, (100), at chemical potentials midway between those of the film's equilibria with its two neighbouring solids. In rev-vdW-DF2's tests of this slab with Cl, CO and an adatom, a finer k-mesh than the energies' moved an energy of adsorption by up to 0.007 eV (0.4%), a wider cell (where the site was the same) by 0.01 eV (0.6%), and more held layers by 0.05 eV (2.7%), where the percentages are of those energies' mean size. The clean slab has no moment in rev-vdW-DF2, but r²SCAN+rVV10 has a magnetic state that is 1 meV an atom lower, which isn't used.", "method": "Plane-wave PAW DFT in our DFT code. rev-vdW-DF2 made the structures and vibrations, from starts that learned potentials proposed, and r²SCAN+rVV10, optB88-vdW and RPBE are single points on those structures. optB88-vdW is close kin to rev-vdW-DF2, so their agreement shows little, and RPBE has no dispersion, so it binds large fragments too weakly. A star marks what is adsorbed. Each fragment is alone in its cell on a clean face, where a film that grows is crowded and rough. Energies are electronic, with no zero-point energy unless they say so. The slab is Al32Ru32, with its lowest 32 atoms held, in a cell of 1.01 nm² by 22.5 Å, with a dipole correction. Its k-mesh is 2×2 shifted for structures and 3×3 for energies, which are extrapolated from a Gaussian smearing of 0.2 eV. Each energy had a search for lower electronic states. rev-vdW-DF2's also tested for a magnet, and the other methods have spin only where it found one. Wavenumbers are with the slab held still, so by the reduced mass the stretch of a bond to one of its atoms is too low, by up to about half where that atom is much the lighter. Reactants and products are each at their lowest found, and apart, from runs that aren't among those timed here. Atoms count as bonded within 1.22 times the sum of their covalent radii plus 0.1 Å, and hollows of different stacking aren't told apart.", "search": "The learned potential PET-MAD began 18 scans and 40 guesses with the bonds half made, and refined the lowest, which it also tried at 24 other places. Another learned potential climbed from 32 copies of the lowest tops. DFT tried 4 of the lowest paths, and a lower one may exist. Moves between sites and conformers are taken to be faster than the step. One calculator jumped between all these structures, which is the likely cause of any warning on its trajectory's energy.", "known_errors": ["Against 15 barriers of small molecules on Ru, Rh, Ir and NiAl, derived from measurements (three are those of functionals that match molecular beams, one of them RPBE), the mean absolute error was 0.41 eV (46% of the mean size) in rev-vdW-DF2, 0.50 (55%) in r²SCAN+rVV10, 0.35 (39%) in optB88-vdW and 0.16 (18%) in RPBE. On average rev-vdW-DF2 put the 7 from the gas 0.56 eV (77%) too low, the 5 splittings on the surface 0.29 eV (31%) too low and the 3 recombinations 0.28 eV (22%) too high. In rev-vdW-DF2, 29 differences between them of over 0.2 eV (0.87 on average) were 58% off, and 86% had the right sign. So rev-vdW-DF2 missed our pass mark (0.2 eV and 25%, with differences under 50% off and 85% right in sign). RPBE met it. Trends between faces are barely tested. No measured case had a halogen, a precursor or a large ligand, or was on Mo or a silicide.", "A random 162 steps were searched again on PET-MAD alone, about three times as hard and from another seed. In rev-vdW-DF2 its top was over 0.1 eV lower (about 14% of a typical barrier) in 24, and that much higher in 11. Only 10 of the lower ones were converged saddles that lead to the products, and those were at most 0.5 eV lower.", "As a test of the program alone, VASP made r²SCAN+rVV10 single points on the same structures for 1099 steps of smaller fragments without spin. Its barriers differed from our DFT code's by a mean 0.004 eV (0.6% of their mean size), and by at most 0.03."], "outcome": "The top is a saddle that was converged on DFT's forces, with a negative curvature along its mode. DFT relaxations from its two sides gave the structures before and after it. Those could stop at 0.05 eV/Å, so either may be a shelf and no true minimum.", "top_above_the_reactants_eV": {"rev-vdW-DF2": 0.64, "r²SCAN+rVV10": 0.56, "optB88-vdW": 0.75, "RPBE": 0.75, "range": "0.19 eV, 28% of their mean size (0.19 eV without RPBE)"}, "reaction_energy_eV": {"rev-vdW-DF2": -0.19, "r²SCAN+rVV10": -0.39, "optB88-vdW": 0.0, "RPBE": -0.04, "range": "0.39 eV, 252% of their mean size (0.39 eV without RPBE)", "signs": "too near zero to tell"}, "rates": {"about": "By transition-state theory, at kT/h over the highest in free energy of the top and the two sides, with no tunnelling, diffusion or count of equivalent paths. Where two fragments meet, a constant is per site, and is to be multiplied by both coverages. The adsorbate's atoms vibrate harmonically on a rigid slab, with imaginary modes and those under 50 cm⁻¹ raised to that, which understates the entropy of what is loosely bound.", "°C": [200, 300, 400], "forward": {"rev-vdW-DF2_zero_point_change_to_the_top_eV": -0.15, "rev-vdW-DF2_prefactor_over_the_top_at_300_°C_per_s": "1.4e+12", "log10_rate_constant_per_s": {"rev-vdW-DF2": [6.8, 7.8, 8.5], "r²SCAN+rVV10": [7.7, 8.5, 9.1], "optB88-vdW": [5.7, 6.8, 7.7], "RPBE": [5.7, 6.8, 7.7], "range": [2.0, 1.7, 1.4], "range_without_RPBE": [2.0, 1.7, 1.4]}}, "backward": {"rev-vdW-DF2_zero_point_change_to_the_top_eV": 0.06, "rev-vdW-DF2_prefactor_over_the_top_at_300_°C_per_s": "1.9e+13", "log10_rate_constant_per_s": {"rev-vdW-DF2": [3.7, 5.4, 6.7], "r²SCAN+rVV10": [2.5, 4.4, 5.8], "optB88-vdW": [4.6, 6.2, 7.3], "RPBE": [4.2, 5.8, 7.0], "range": [2.1, 1.8, 1.5], "range_without_RPBE": [2.1, 1.8, 1.5]}}}, "in_rev-vdW-DF2": {"apart": {"CH3O*": "O to 2 Al and 1 Ru", "HCHO*": "C to 2 Ru; H to 1 Ru; O to 1 Al and 1 Ru", "H*": "H to 2 Ru"}, "along_the_path": {"before": {"eV_against_the_top_on_the_structures_mesh": -0.39, "parting_C1–H4_Å": 1.12, "bonded": "O to 1 Al and 1 Ru"}, "top": {"eV_against_the_top_on_the_structures_mesh": 0.0, "parting_C1–H4_Å": 1.49, "bonded": "C to 1 Ru; H to 1 Ru; O to 1 Al and 1 Ru"}, "after": {"eV_against_the_top_on_the_structures_mesh": -0.7, "parting_C1–H4_Å": 2.54, "bonded": "C to 1 Ru; H to 2 Ru; O to 1 Al and 1 Ru"}}, "at_the_top": {"bonds_to_the_slab_Å": {"C1–Ru(s)": [2.25], "H4–Ru(s)": [1.66], "O5–Al(s)": [1.89], "O5–Ru(s)": [2.17]}, "own_bonds_Å": {"C1–H2": 1.1, "C1–H3": 1.1, "C1–O5": 1.42}, "bader_charge_e": -0.8, "bader_charges_e": {"C1": 0.35, "H2": 0.05, "H3": 0.04, "H4": -0.04, "O5": -1.2}, "work_function_eV": {"clean": 4.91, "with_it": 4.6}, "d_band_centre_of_the_bonded_atoms_when_clean_eV": -0.83, "largest_move_of_a_slab_atom_Å": 0.2, "wavenumbers_cm-1": "795i 154 182 228 314 379 511 834 922 1170 1227 1419 1912 2928 3021", "structure_Å": "C1 0.00 0.00 2.10; H2 0.60 -0.76 2.62; H3 -0.33 0.77 2.81; H4 0.89 1.06 1.56; O5 -1.15 -0.57 1.49; Ru(s) 0.96 0.31 0.08; Al(s) -1.88 0.41 0.05; Ru(s) -0.82 -2.14 0.03"}}, "run_times": ["a search for a fragment's poses with the learned potential PET-MAD (69 atoms): 200 s on 16 vCPUs (Intel Xeon).", "a search for a step's saddles with the learned potential PET-MAD (69 atoms): 875 s on 16 vCPUs (AMD EPYC).", "rev-vdW-DF2 search for a saddle and its ends in our DFT code, with the learned potential PET-MAD choosing the steps, 2 runs (69 atoms): 238 to 442 s each on 16 vCPUs (AMD EPYC).", "rev-vdW-DF2 relaxation of a slab in our DFT code (64 atoms): 22 s on 16 vCPUs (AMD EPYC).", "rev-vdW-DF2 single point on a slab in our DFT code, with a search for lower electronic states, 3 runs (64 to 69 atoms): 40 to 779 s each on 16 vCPUs (Intel Xeon).", "r²SCAN+rVV10 single point on a slab in our DFT code, with a search for lower electronic states, 2 runs (64 to 69 atoms): 60 to 93 s each on 16 vCPUs (AMD EPYC).", "optB88-vdW single point on a slab in our DFT code, with a search for lower electronic states, 2 runs (64 to 69 atoms): 61 to 65 s each on 16 vCPUs (Intel Xeon).", "RPBE single point on a slab in our DFT code, with a search for lower electronic states, 2 runs (64 to 69 atoms): 22 to 34 s each on 16 vCPUs (AMD EPYC, Intel Xeon).", "searches for saddles and their ends with a learned potential, and not DFT (69 atoms): 9 s on one shared H100.", "rev-vdW-DF2 force constants of an adsorbate by finite differences in our DFT code (69 atoms): 755 s on 16 vCPUs (Intel Xeon)."]}